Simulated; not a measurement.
{"formula": "CaMnF5", "space_group": "C2/c", "property": "magnetic ordering temperature, exchange couplings and magnons", "method": {"name": "r²SCAN+U (U = 1.7 eV on Mn) fit to collinear orders' energies, with a classical Monte Carlo", "program": "The DFT code and UppASD 6.0.2", "known_error": "On oxides and fluorides with a U it was mostly too low, and came within a quarter of the measured ordering temperature for 7 of 9 in our first test but only 1 of 11 in a second, where it gave 0.1 to 2 times the measured one, and it was far too high for a ferromagnetic iodide."}, "notes": ["The couplings are from the energies of collinear orders, with the relaxed crystal held. 16 runs were made, in cells of up to 28 atoms. The k-meshes have 24 to 48 points.", "The magnons are from linear spin-wave theory without anisotropy.", "The Curie–Weiss temperature is much rougher than an ordering temperature, and can have the wrong sign where couplings compete.", "A coupling's neighbours are the number of such pairs that an atom of its first site has, on average.", "With the same couplings, quantum spins S would have mean-field and Curie–Weiss temperatures (S + 1)/S times as large as these classical ones.", "With a U the couplings and magnons may still be too strong. Classical spins order too low, which can hide that in the temperature.", "The remaining notes are on the crystal's structure and ground state.", "In our tests on five chlorides and bromides, the gap in r²SCAN with a U was up to 1.5 eV too narrow. We have tested no fluoride, whose gap may be several eV too narrow.", "r²SCAN+U can choose the wrong magnetic order, or give one to a crystal that really has none."], "caution": "Some of these results are doubtful; see the notes after them.", "structure": {"cell": {"a": 9.009, "b": 6.376, "c": 7.877, "beta": 116.19}, "sites": [["Ca", "4e", 0, 0.4552, 0.25], ["Mn", "4a", 0, 0, 0], ["F", "4e", 0, 0.0946, 0.25], ["F", "8f", 0.0104, 0.2971, 0.9682], ["F", "8f", 0.2253, 0.0163, 0.6167]], "relaxed_in": "r²SCAN+U (U = 1.7 eV on Mn)", "starting_structure": "a calculated one from the Materials Project"}, "values": {"neel_temperature_K": null, "mean_field_temperature_K": 84, "curie_weiss_temperature_K": -82, "model_keeps_the_order": true, "magnon_bandwidth_meV": 11, "fastest_magnon_speed_km_per_s": 6.4, "slowest_magnon_speed_km_per_s": 0.35, "mean_spins_with_what_they_induce_μB": {"Mn": 4.0}, "chief_couplings": [{"pair": "Mn–Mn", "distance_Å": 3.94, "neighbours": 2, "spins": "opposed", "J_meV": -10.7}, {"pair": "Mn–Mn", "distance_Å": 5.5, "neighbours": 4, "spins": "opposed", "J_meV": -0.02}, {"pair": "Mn–Mn", "distance_Å": 6.38, "neighbours": 2, "spins": "parallel", "J_meV": 0.15}]}, "ground_state": {"method": "r²SCAN+U", "program": "dft", "energy_above_hull_meV_per_atom": 0, "magnetic_order": "antiferromagnetic"}, "notes_on_the_results": {"notes": ["They are fitted to E = −Σ J e·e over pairs of unit vectors, so a positive J favours parallel spins. There are 7 couplings, out to 7.8 Å, which take in those of longer bonds. Of the couplings, 4 are too small to tell from none, and taken as none. The fit misses the energies by 0.02 meV per spin, where those energies span 22 meV per spin.", "All of one atom's couplings add up to: Mn +21.8 meV. In such a sum each counts as positive where it favours this order. In the model, parallel spins lie 22 meV per spin above this order, with the structure held.", "In the model this order is stable against every small turn, so no spiral, canting or other order lies lower.", "In a classical Monte Carlo (UppASD) it orders at 14 K, against 84 K in mean field. Its couplings of over a twentieth of the strongest join the spins only into chains. The Monte Carlo's figure then rests on what little holds the order together, and on the shape of the sample that was simulated, so it isn't given as a value. Whether and where the real crystal orders would also depend on quantum fluctuations and on the anisotropy, which is left out."]}, "run_times": {"this_property": ["r²SCAN+U single point, 2 runs (14 atoms, 48 k-points, spin-polarised): 19 to 26 s each on 4 vCPUs (AMD EPYC).", "r²SCAN+U single point, 14 runs (28 atoms, spin-polarised): from 13 s to 47 s (both of those: 24 k-points) on 16 vCPUs (AMD EPYC), summing to 6.2 min.", "UppASD, classical Heisenberg Monte Carlo temperature scan with the model's ground state and spin waves (2 spins and 8 couplings per cell, supercells of some thousands of spins): 24 s on 16 vCPUs (AMD EPYC).", "Together these used 1.8 vCPU-hours."]}}